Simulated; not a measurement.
{"material": "amorphous CaGeO₃ on 4H-SiC", "family": "amorphous insulators on GaN and silicon carbide", "design": {"channel": "4H-SiC", "host": "Ca", "guest": "Ge", "share": 0.5, "nitrogen": 0}, "what": "one periodic stack of amorphous CaGeO₃ and 4H-SiC(0001), with two interfaces", "formula": "Ca21C120Ge21H24O75Si120", "method": "Quenched from the melt with the learned potential PET-MAD, and partly relaxed in r²SCAN with the channel's inner planes held. The barriers use this stack's line-up, HSE06 edges for the channel, and dielectric-dependent PBE0 edges for the vibrating glass. The channel is two mirrored halves, whose backs are capped with hydrogen and face each other across a gap.", "check_against_measurements": {"summary": "Barriers for holes were compared with 18 photoemission values from three groups, mostly of simple oxides on GaN. A change of insulator within one group's values was 0.63 eV off, against 1.03 eV for predicting no change, but among the metal oxides alone it was hardly better than predicting no change. Barriers for electrons failed the same check (1.6 eV off, no better than no change), and oxynitrides, the interface's own dipole and the other properties are unchecked.", "properties": {"barrier for holes": {"bar": "missed, with an error in a change of 0.63 eV, where 0.5 was allowed and predicting no change gives 1.03", "least_change_taken_as_resolved": "0.65 eV"}}, "failed": {"barrier for electrons": "an error in a change of 1.63 eV, against a bar of 0.50 and 1.60 for predicting no change"}}, "known_limit": "Against 12 measured cases on GaN and SiC, ten of this method's conduction edges were within about 0.8 eV, as often high as low. MgO's was about 3 eV too low, and that of an oxide of Al and Ti 1.5 eV too high. So a change in the barrier for electrons between insulators was no better than predicting none.", "caveats": ["By our own rule, a cell is partly crystallised if its cations' strongest Bragg peak is over half a perfect crystal's. Glassy ones have 0.15 to 0.4 of it, and some lie between.", "The hybrid's gaps of these glasses can miss those of real films by about 2 eV either way. Silica's is 9.9 eV against a measured 8.9 (Afanas'ev and Stesmans, 2000), and MgO's barriers on GaN are 2.3 eV for holes and 0.1 for electrons, against a measured 1.2 and 2.8 (Supardan and colleagues, 2019)."], "quench_ps": 13.8, "partly_crystallised": false, "strongest_bragg_peak_of_the_cations": 0.207, "barriers_ev": {"electrons": 0.532, "holes": 2.39}, "r2scan_gap_at_one_k_point_ev": 0.043, "largest_force_left_ev_angstrom": 0.086, "structure_from_learned_potential": {"lattice_angstrom": [[9.228, 5.328, 0.0], [-9.228, 5.328, 0.0], [0.0, 0.0, 46.868]], "sites_fractional": [["Si", 0.9985, 0.5, 0.5866], ["Si", 0.1644, 0.8296, 0.5864], ["Si", 0.0004, 0.0019, 0.5838], ["Si", 0.1626, 0.3294, 0.585], ["Si", 0.3326, 0.6649, 0.5871], ["Si", 0.3326, 0.1643, 0.5844], ["Si", 0.4953, 0.4959, 0.5855], ["Si", 0.664, 0.8328, 0.5864], ["Si", 0.5003, 0.0014, 0.5843], ["Si", 0.6631, 0.3283, 0.5829], ["Si", 0.8277, 0.6623, 0.5869], ["Si", 0.8337, 0.1651, 0.5846], ["C", 0.1655, 0.6648, 0.5717], ["C", 0.3314, 0.9979, 0.5713], ["C", 0.1678, 0.1662, 0.5706], ["C", 0.3293, 0.4968, 0.5717], ["C", 0.4985, 0.8332, 0.5718], ["C", 0.4974, 0.3305, 0.5705], ["C", 0.6636, 0.6649, 0.572], ["C", 0.8324, 0.9989, 0.571], ["C", 0.6684, 0.1647, 0.5702], ["C", 0.8308, 0.4984, 0.5717], ["C", 0.9967, 0.8312, 0.5723], ["C", 0.9982, 0.3325, 0.5715], ["Si", 0.1667, 0.6663, 0.5319], ["Si", 0.3326, 0.9991, 0.5314], ["Si", 0.1673, 0.1668, 0.5309], ["Si", 0.3324, 0.4997, 0.5317], ["Si", 0.4994, 0.8329, 0.5317], ["Si", 0.4993, 0.3331, 0.5309], ["Si", 0.6662, 0.6665, 0.5319], ["Si", 0.8327, 0.9995, 0.5312], ["Si", 0.6674, 0.1661, 0.5307], ["Si", 0.8333, 0.5004, 0.5316], ["Si", 0.999, 0.8324, 0.5318], ["Si", 0.9998, 0.3337, 0.5315], ["C", 0.1667, 0.5, 0.5177], ["C", 0.3333, 0.8333, 0.5177], ["C", 0.1667, 1.0, 0.5177], ["C", 0.3333, 0.3333, 0.5177], ["C", 0.5, 0.6667, 0.5177], ["C", 0.5, 0.1667, 0.5177], ["C", 0.6667, 0.5, 0.5177], ["C", 0.8333, 0.8333, 0.5177], ["C", 0.6667, 1.0, 0.5177], ["C", 0.8333, 0.3333, 0.5177], ["C", 0.0, 0.6667, 0.5177], ["C", 0.0, 0.1667, 0.5177], ["Si", 0.1667, 0.5, 0.4773], ["Si", 0.3333, 0.8333, 0.4773], ["Si", 0.1667, 1.0, 0.4773], ["Si", 0.3333, 0.3333, 0.4773], ["Si", 0.5, 0.6667, 0.4773], ["Si", 0.5, 0.1667, 0.4773], ["Si", 0.6667, 0.5, 0.4773], ["Si", 0.8333, 0.8333, 0.4773], ["Si", 0.6667, 1.0, 0.4773], ["Si", 0.8333, 0.3333, 0.4773], ["Si", 0.0, 0.6667, 0.4773], ["Si", 0.0, 0.1667, 0.4773], ["C", 0.1667, 0.6667, 0.4638], ["C", 0.3333, 0.0, 0.4638], ["C", 0.1667, 0.1667, 0.4638], ["C", 0.3333, 0.5, 0.4638], ["C", 0.5, 0.8333, 0.4638], ["C", 0.5, 0.3333, 0.4638], ["C", 0.6667, 0.6667, 0.4638], ["C", 0.8333, 0.0, 0.4638], ["C", 0.6667, 0.1667, 0.4638], ["C", 0.8333, 0.5, 0.4638], ["C", 0.0, 0.8333, 0.4638], ["C", 0.0, 0.3333, 0.4638], ["Si", 0.1667, 0.6667, 0.4235], ["Si", 0.3333, 0.0, 0.4235], ["Si", 0.1667, 0.1667, 0.4235], ["Si", 0.3333, 0.5, 0.4235], ["Si", 0.5, 0.8333, 0.4235], ["Si", 0.5, 0.3333, 0.4235], ["Si", 0.6667, 0.6667, 0.4235], ["Si", 0.8333, 0.0, 0.4235], ["Si", 0.6667, 0.1667, 0.4235], ["Si", 0.8333, 0.5, 0.4235], ["Si", 0.0, 0.8333, 0.4235], ["Si", 0.0, 0.3333, 0.4235], ["C", 1.0, 0.5, 0.4102], ["C", 0.1667, 0.8333, 0.4102], ["C", 0.0, 0.0, 0.4102], ["C", 0.1667, 0.3333, 0.4102], ["C", 0.3333, 0.6667, 0.4102], ["C", 0.3333, 0.1667, 0.4102], ["C", 0.5, 0.5, 0.4102], ["C", 0.6667, 0.8333, 0.4102], ["C", 0.5, 1.0, 0.4102], ["C", 0.6667, 0.3333, 0.4102], ["C", 0.8333, 0.6667, 0.4102], ["C", 0.8333, 0.1667, 0.4102], ["Si", 1.0, 0.5, 0.3698], ["Si", 0.1667, 0.8333, 0.3698], ["Si", 0.0, 0.0, 0.3698], ["Si", 0.1667, 0.3333, 0.3698], ["Si", 0.3333, 0.6667, 0.3698], ["Si", 0.3333, 0.1667, 0.3698], ["Si", 0.5, 0.5, 0.3698], ["Si", 0.6667, 0.8333, 0.3698], ["Si", 0.5, 1.0, 0.3698], ["Si", 0.6667, 0.3333, 0.3698], ["Si", 0.8333, 0.6667, 0.3698], ["Si", 0.8333, 0.1667, 0.3698], ["C", 0.1667, 0.6667, 0.3564], ["C", 0.3333, 0.0, 0.3564], ["C", 0.1667, 0.1667, 0.3564], ["C", 0.3333, 0.5, 0.3564], ["C", 0.5, 0.8333, 0.3564], ["C", 0.5, 0.3333, 0.3564], ["C", 0.6667, 0.6667, 0.3564], ["C", 0.8333, 0.0, 0.3564], ["C", 0.6667, 0.1667, 0.3564], ["C", 0.8333, 0.5, 0.3564], ["C", 0.0, 0.8333, 0.3564], ["C", 0.0, 0.3333, 0.3564], ["H", 0.1667, 0.6667, 0.3335], ["H", 0.3333, 0.0, 0.3335], ["H", 0.1667, 0.1667, 0.3335], ["H", 0.3333, 0.5, 0.3335], ["H", 0.5, 0.8333, 0.3335], ["H", 0.5, 0.3333, 0.3335], ["H", 0.6667, 0.6667, 0.3335], ["H", 0.8333, 0.0, 0.3335], ["H", 0.6667, 0.1667, 0.3335], ["H", 0.8333, 0.5, 0.3335], ["H", 0.0, 0.8333, 0.3335], ["H", 0.0, 0.3333, 0.3335], ["Si", 0.9996, 0.502, 0.9993], ["Si", 0.172, 0.8383, 0.0007], ["Si", 0.0013, 0.0011, 0.9974], ["Si", 0.1665, 0.3342, 0.9976], ["Si", 0.3357, 0.671, 0.0006], ["Si", 0.3335, 0.1687, 0.9992], ["Si", 0.5042, 0.5027, 0.9999], ["Si", 0.6682, 0.8372, 0.0009], ["Si", 0.4975, 0.0036, 0.0007], ["Si", 0.6691, 0.3384, 0.0005], ["Si", 0.8374, 0.6697, 0.003], ["Si", 0.835, 0.1753, 0.9976], ["C", 0.1671, 0.6674, 0.0134], ["C", 0.334, 0.0035, 0.0147], ["C", 0.1659, 0.1686, 0.0126], ["C", 0.3357, 0.5022, 0.012], ["C", 0.5013, 0.837, 0.0138], ["C", 0.5021, 0.3371, 0.0135], ["C", 0.6682, 0.6696, 0.0145], ["C", 0.835, 0.0063, 0.0119], ["C", 0.6674, 0.1695, 0.0128], ["C", 0.8359, 0.5022, 0.0145], ["C", 0.004, 0.8373, 0.0136], ["C", 0.0012, 0.3366, 0.0128], ["Si", 0.1663, 0.6663, 0.0536], ["Si", 0.3332, 0.0008, 0.054], ["Si", 0.166, 0.1668, 0.0527], ["Si", 0.3334, 0.4997, 0.053], ["Si", 0.5002, 0.834, 0.0538], ["Si", 0.5002, 0.3339, 0.0535], ["Si", 0.6664, 0.6668, 0.0542], ["Si", 0.8343, 0.0022, 0.0528], ["Si", 0.667, 0.167, 0.0533], ["Si", 0.834, 0.5, 0.0541], ["Si", 0.0014, 0.835, 0.0537], ["Si", 0.0001, 0.3335, 0.053], ["C", 0.1667, 0.5, 0.067], ["C", 0.3333, 0.8333, 0.067], ["C", 0.1667, 1.0, 0.067], ["C", 0.3333, 0.3333, 0.067], ["C", 0.5, 0.6667, 0.067], ["C", 0.5, 0.1667, 0.067], ["C", 0.6667, 0.5, 0.067], ["C", 0.8333, 0.8333, 0.067], ["C", 0.6667, 1.0, 0.067], ["C", 0.8333, 0.3333, 0.067], ["C", 0.0, 0.6667, 0.067], ["C", 0.0, 0.1667, 0.067], ["Si", 0.1667, 0.5, 0.1074], ["Si", 0.3333, 0.8333, 0.1074], ["Si", 0.1667, 1.0, 0.1074], ["Si", 0.3333, 0.3333, 0.1074], ["Si", 0.5, 0.6667, 0.1074], ["Si", 0.5, 0.1667, 0.1074], ["Si", 0.6667, 0.5, 0.1074], ["Si", 0.8333, 0.8333, 0.1074], ["Si", 0.6667, 1.0, 0.1074], ["Si", 0.8333, 0.3333, 0.1074], ["Si", 0.0, 0.6667, 0.1074], ["Si", 0.0, 0.1667, 0.1074], ["C", 0.1667, 0.6667, 0.1209], ["C", 0.3333, 0.0, 0.1209], ["C", 0.1667, 0.1667, 0.1209], ["C", 0.3333, 0.5, 0.1209], ["C", 0.5, 0.8333, 0.1209], ["C", 0.5, 0.3333, 0.1209], ["C", 0.6667, 0.6667, 0.1209], ["C", 0.8333, 0.0, 0.1209], ["C", 0.6667, 0.1667, 0.1209], ["C", 0.8333, 0.5, 0.1209], ["C", 0.0, 0.8333, 0.1209], ["C", 0.0, 0.3333, 0.1209], ["Si", 0.1667, 0.6667, 0.1612], ["Si", 0.3333, 0.0, 0.1612], ["Si", 0.1667, 0.1667, 0.1612], ["Si", 0.3333, 0.5, 0.1612], ["Si", 0.5, 0.8333, 0.1612], ["Si", 0.5, 0.3333, 0.1612], ["Si", 0.6667, 0.6667, 0.1612], ["Si", 0.8333, 0.0, 0.1612], ["Si", 0.6667, 0.1667, 0.1612], ["Si", 0.8333, 0.5, 0.1612], ["Si", 0.0, 0.8333, 0.1612], ["Si", 0.0, 0.3333, 0.1612], ["C", 1.0, 0.5, 0.1745], ["C", 0.1667, 0.8333, 0.1745], ["C", 0.0, 0.0, 0.1745], ["C", 0.1667, 0.3333, 0.1745], ["C", 0.3333, 0.6667, 0.1745], ["C", 0.3333, 0.1667, 0.1745], ["C", 0.5, 0.5, 0.1745], ["C", 0.6667, 0.8333, 0.1745], ["C", 0.5, 1.0, 0.1745], ["C", 0.6667, 0.3333, 0.1745], ["C", 0.8333, 0.6667, 0.1745], ["C", 0.8333, 0.1667, 0.1745], ["Si", 1.0, 0.5, 0.2149], ["Si", 0.1667, 0.8333, 0.2149], ["Si", 0.0, 0.0, 0.2149], ["Si", 0.1667, 0.3333, 0.2149], ["Si", 0.3333, 0.6667, 0.2149], ["Si", 0.3333, 0.1667, 0.2149], ["Si", 0.5, 0.5, 0.2149], ["Si", 0.6667, 0.8333, 0.2149], ["Si", 0.5, 1.0, 0.2149], ["Si", 0.6667, 0.3333, 0.2149], ["Si", 0.8333, 0.6667, 0.2149], ["Si", 0.8333, 0.1667, 0.2149], ["C", 0.1667, 0.6667, 0.2283], ["C", 0.3333, 0.0, 0.2283], ["C", 0.1667, 0.1667, 0.2283], ["C", 0.3333, 0.5, 0.2283], ["C", 0.5, 0.8333, 0.2283], ["C", 0.5, 0.3333, 0.2283], ["C", 0.6667, 0.6667, 0.2283], ["C", 0.8333, 0.0, 0.2283], ["C", 0.6667, 0.1667, 0.2283], ["C", 0.8333, 0.5, 0.2283], ["C", 0.0, 0.8333, 0.2283], ["C", 0.0, 0.3333, 0.2283], ["H", 0.1667, 0.6667, 0.2512], ["H", 0.3333, 0.0, 0.2512], ["H", 0.1667, 0.1667, 0.2512], ["H", 0.3333, 0.5, 0.2512], ["H", 0.5, 0.8333, 0.2512], ["H", 0.5, 0.3333, 0.2512], ["H", 0.6667, 0.6667, 0.2512], ["H", 0.8333, 0.0, 0.2512], ["H", 0.6667, 0.1667, 0.2512], ["H", 0.8333, 0.5, 0.2512], ["H", 0.0, 0.8333, 0.2512], ["H", 0.0, 0.3333, 0.2512], ["Ca", 0.6303, 0.6572, 0.6492], ["Ge", 0.4398, 0.003, 0.7501], ["Ge", 0.4799, 0.6484, 0.7082], ["O", 0.0629, 0.2769, 0.6701], ["Ca", 0.0013, 0.7341, 0.9314], ["O", 0.1224, 0.4051, 0.781], ["Ge", 0.2447, 0.0333, 0.8234], ["Ca", 0.7289, 0.0055, 0.7901], ["Ca", 0.6432, 0.9895, 0.6549], ["Ge", 0.132, 0.8179, 0.7774], ["O", 0.9926, 0.9895, 0.9634], ["O", 0.9718, 0.3362, 0.726], ["O", 0.1435, 0.3026, 0.6196], ["O", 0.0057, 0.8074, 0.7523], ["O", 0.5239, 0.6293, 0.851], ["O", 0.8414, 0.3936, 0.8554], ["Ge", 0.9798, 0.1516, 0.6402], ["O", 0.284, 0.9918, 0.7679], ["O", 0.2596, 0.183, 0.8055], ["O", 0.4823, 0.9945, 0.966], ["O", 0.6594, 0.2182, 0.9212], ["O", 0.6647, 0.8403, 0.6204], ["O", 0.3398, 0.1649, 0.62], ["O", 0.9909, 0.507, 0.6817], ["Ge", 0.4084, 0.3175, 0.7863], ["O", 0.6156, 0.8073, 0.6881], ["Ca", 0.7571, 0.688, 0.7639], ["O", 0.157, 0.6753, 0.7842], ["Ge", 0.192, 0.1893, 0.875], ["O", 0.266, 0.1247, 0.7008], ["O", 0.8063, 0.876, 0.8589], ["O", 0.3537, 0.2945, 0.7516], ["O", 0.1622, 0.3409, 0.9633], ["Ge", 0.491, 0.1715, 0.6393], ["Ca", 0.9943, 0.8477, 0.648], ["O", 0.1871, 0.8374, 0.966], ["Ca", 0.1971, 0.5176, 0.9318], ["O", 0.7789, 0.1068, 0.8349], ["Ge", 0.9787, 0.284, 0.7609], ["O", 0.0191, 0.1739, 0.8758], ["O", 0.3362, 0.6627, 0.6209], ["Ca", 0.6087, 0.7672, 0.8924], ["O", 0.7392, 0.7063, 0.9172], ["Ca", 0.5001, 0.354, 0.7119], ["O", 0.5687, 0.3016, 0.7936], ["O", 0.6642, 0.8199, 0.9659], ["O", 0.7516, 0.617, 0.8153], ["Ca", 0.6208, 0.1915, 0.8399], ["O", 0.8396, 0.1585, 0.6201], ["O", 0.5087, 0.0381, 0.8766], ["Ca", 0.0123, 0.1553, 0.9332], ["Ca", 0.1359, 0.0853, 0.7434], ["Ca", 0.9741, 0.6569, 0.7129], ["O", 0.8158, 0.4919, 0.9184], ["Ca", 0.0442, 0.4828, 0.8175], ["O", 0.2966, 0.3435, 0.8538], ["Ge", 0.2949, 0.9832, 0.6913], ["O", 0.9861, 0.5002, 0.964], ["O", 0.9912, 0.499, 0.6207], ["O", 0.5648, 0.1869, 0.7406], ["O", 0.753, 0.4816, 0.7451], ["O", 0.5286, 0.5167, 0.9639], ["Ca", 0.3236, 0.3413, 0.6524], ["O", 0.7726, 0.2224, 0.6753], ["Ca", 0.4796, 0.3002, 0.9329], ["Ge", 0.6888, 0.3234, 0.7641], ["O", 0.8327, 0.671, 0.968], ["O", 0.7617, 0.0346, 0.8978], ["Ge", 0.5965, 0.6301, 0.8173], ["O", 0.8782, 0.9939, 0.6643], ["Ge", 0.8238, 0.3521, 0.9423], ["O", 0.5135, 0.0292, 0.6186], ["O", 0.5678, 0.6281, 0.7378], ["O", 0.8246, 0.7185, 0.6844], ["Ge", 0.8434, 0.052, 0.8631], ["O", 0.8395, 0.2003, 0.9623], ["O", 0.3431, 0.1736, 0.9657], ["O", 0.1372, 0.8252, 0.6816], ["O", 0.3705, 0.5655, 0.8986], ["O", 0.0866, 0.8735, 0.8105], ["O", 0.9402, 0.1058, 0.763], ["Ge", 0.9102, 0.4791, 0.8877], ["O", 0.3382, 0.685, 0.9654], ["Ge", 0.6076, 0.0511, 0.9066], ["O", 0.3612, 0.918, 0.7185], ["Ge", 0.9451, 0.3263, 0.6886], ["O", 0.9664, 0.3786, 0.9122], ["Ca", 0.7987, 0.4451, 0.6504], ["O", 0.2467, 0.2047, 0.9095], ["O", 0.3252, 0.6415, 0.7201], ["Ge", 0.6871, 0.68, 0.9517], ["O", 0.6487, 0.307, 0.6173], ["O", 0.0115, 0.0229, 0.6187], ["O", 0.2343, 0.5881, 0.8481], ["O", 0.5346, 0.3124, 0.6645], ["O", 0.4297, 0.0261, 0.6655], ["Ca", 0.9199, 0.7619, 0.8473], ["Ca", 0.3625, 0.6416, 0.7674], ["O", 0.5022, 0.8765, 0.9213], ["Ge", 0.3381, 0.5207, 0.8629], ["O", 0.2253, 0.7577, 0.9184], ["Ca", 0.2852, 0.8177, 0.8712], ["O", 0.4442, 0.4874, 0.7988], ["O", 0.1583, 0.8272, 0.6205], ["O", 0.166, 0.0282, 0.8577], ["O", 0.6828, 0.3514, 0.966], ["O", 0.3844, 0.0035, 0.8287], ["O", 0.485, 0.4835, 0.6194], ["O", 0.513, 0.9201, 0.7691], ["O", 0.6292, 0.7708, 0.7947], ["Ca", 0.1779, 0.6635, 0.6501], ["O", 0.0164, 0.6674, 0.8788], ["Ge", 0.3498, 0.8405, 0.9466], ["Ge", 0.815, 0.8767, 0.6988], ["O", 0.4544, 0.5107, 0.6841], ["O", 0.8201, 0.6551, 0.6216], ["O", 0.8158, 0.2798, 0.7792]]}, "structure_after_r2scan": {"lattice_angstrom": [[9.228, 5.328, 0.0], [-9.228, 5.328, 0.0], [0.0, 0.0, 46.868]], "sites_fractional": [["Si", 0.9986, 0.4991, 0.5865], ["Si", 0.1665, 0.8307, 0.5863], ["Si", 0.0013, 0.002, 0.584], ["Si", 0.1624, 0.3289, 0.5853], ["Si", 0.3352, 0.6659, 0.587], ["Si", 0.3335, 0.1642, 0.5848], ["Si", 0.4959, 0.4958, 0.5856], ["Si", 0.6654, 0.8331, 0.5865], ["Si", 0.5015, 0.0019, 0.5846], ["Si", 0.664, 0.3284, 0.5832], ["Si", 0.8287, 0.6625, 0.5869], ["Si", 0.8335, 0.1645, 0.5848], ["C", 0.1646, 0.6634, 0.5717], ["C", 0.3315, 0.997, 0.5714], ["C", 0.168, 0.1653, 0.5709], ["C", 0.3283, 0.4957, 0.5717], ["C", 0.4982, 0.8325, 0.5718], ["C", 0.4973, 0.3298, 0.5707], ["C", 0.6626, 0.6638, 0.572], ["C", 0.8321, 0.9975, 0.5712], ["C", 0.6681, 0.164, 0.5704], ["C", 0.8302, 0.4977, 0.5717], ["C", 0.9964, 0.8303, 0.5724], ["C", 0.9975, 0.3313, 0.5716], ["Si", 0.1673, 0.6665, 0.5317], ["Si", 0.3332, 0.9996, 0.5313], ["Si", 0.1678, 0.1672, 0.531], ["Si", 0.3326, 0.4997, 0.5316], ["Si", 0.5001, 0.8335, 0.5316], ["Si", 0.4997, 0.3333, 0.531], ["Si", 0.6666, 0.6667, 0.5318], ["Si", 0.8331, 0.9997, 0.5312], ["Si", 0.6678, 0.1665, 0.5307], ["Si", 0.8335, 0.5004, 0.5315], ["Si", 0.9996, 0.8329, 0.5318], ["Si", 0.0, 0.3338, 0.5314], ["C", 0.1667, 0.5, 0.5177], ["C", 0.3333, 0.8333, 0.5177], ["C", 0.1667, 1.0, 0.5177], ["C", 0.3333, 0.3333, 0.5177], ["C", 0.5, 0.6667, 0.5177], ["C", 0.5, 0.1667, 0.5177], ["C", 0.6667, 0.5, 0.5177], ["C", 0.8333, 0.8333, 0.5177], ["C", 0.6667, 1.0, 0.5177], ["C", 0.8333, 0.3333, 0.5177], ["C", 0.0, 0.6667, 0.5177], ["C", 0.0, 0.1667, 0.5177], ["Si", 0.1667, 0.5, 0.4773], ["Si", 0.3333, 0.8333, 0.4773], ["Si", 0.1667, 1.0, 0.4773], ["Si", 0.3333, 0.3333, 0.4773], ["Si", 0.5, 0.6667, 0.4773], ["Si", 0.5, 0.1667, 0.4773], ["Si", 0.6667, 0.5, 0.4773], ["Si", 0.8333, 0.8333, 0.4773], ["Si", 0.6667, 1.0, 0.4773], ["Si", 0.8333, 0.3333, 0.4773], ["Si", 0.0, 0.6667, 0.4773], ["Si", 0.0, 0.1667, 0.4773], ["C", 0.1667, 0.6667, 0.4638], ["C", 0.3333, 0.0, 0.4638], ["C", 0.1667, 0.1667, 0.4638], ["C", 0.3333, 0.5, 0.4638], ["C", 0.5, 0.8333, 0.4638], ["C", 0.5, 0.3333, 0.4638], ["C", 0.6667, 0.6667, 0.4638], ["C", 0.8333, 0.0, 0.4638], ["C", 0.6667, 0.1667, 0.4638], ["C", 0.8333, 0.5, 0.4638], ["C", 0.0, 0.8333, 0.4638], ["C", 0.0, 0.3333, 0.4638], ["Si", 0.1667, 0.6667, 0.4235], ["Si", 0.3333, 0.0, 0.4235], ["Si", 0.1667, 0.1667, 0.4235], ["Si", 0.3333, 0.5, 0.4235], ["Si", 0.5, 0.8333, 0.4235], ["Si", 0.5, 0.3333, 0.4235], ["Si", 0.6667, 0.6667, 0.4235], ["Si", 0.8333, 0.0, 0.4235], ["Si", 0.6667, 0.1667, 0.4235], ["Si", 0.8333, 0.5, 0.4235], ["Si", 0.0, 0.8333, 0.4235], ["Si", 0.0, 0.3333, 0.4235], ["C", 1.0, 0.5, 0.4102], ["C", 0.1667, 0.8333, 0.4102], ["C", 0.0, 0.0, 0.4102], ["C", 0.1667, 0.3333, 0.4102], ["C", 0.3333, 0.6667, 0.4102], ["C", 0.3333, 0.1667, 0.4102], ["C", 0.5, 0.5, 0.4102], ["C", 0.6667, 0.8333, 0.4102], ["C", 0.5, 1.0, 0.4102], ["C", 0.6667, 0.3333, 0.4102], ["C", 0.8333, 0.6667, 0.4102], ["C", 0.8333, 0.1667, 0.4102], ["Si", 1.0, 0.5, 0.3698], ["Si", 0.1667, 0.8333, 0.3698], ["Si", 0.0, 0.0, 0.3698], ["Si", 0.1667, 0.3333, 0.3698], ["Si", 0.3333, 0.6667, 0.3698], ["Si", 0.3333, 0.1667, 0.3698], ["Si", 0.5, 0.5, 0.3698], ["Si", 0.6667, 0.8333, 0.3698], ["Si", 0.5, 1.0, 0.3698], ["Si", 0.6667, 0.3333, 0.3698], ["Si", 0.8333, 0.6667, 0.3698], ["Si", 0.8333, 0.1667, 0.3698], ["C", 0.1667, 0.6667, 0.3564], ["C", 0.3333, 0.0, 0.3564], ["C", 0.1667, 0.1667, 0.3564], ["C", 0.3333, 0.5, 0.3564], ["C", 0.5, 0.8333, 0.3564], ["C", 0.5, 0.3333, 0.3564], ["C", 0.6667, 0.6667, 0.3564], ["C", 0.8333, 0.0, 0.3564], ["C", 0.6667, 0.1667, 0.3564], ["C", 0.8333, 0.5, 0.3564], ["C", 0.0, 0.8333, 0.3564], ["C", 0.0, 0.3333, 0.3564], ["H", 0.1667, 0.6667, 0.3335], ["H", 0.3333, 0.0, 0.3335], ["H", 0.1667, 0.1667, 0.3335], ["H", 0.3333, 0.5, 0.3335], ["H", 0.5, 0.8333, 0.3335], ["H", 0.5, 0.3333, 0.3335], ["H", 0.6667, 0.6667, 0.3335], ["H", 0.8333, 0.0, 0.3335], ["H", 0.6667, 0.1667, 0.3335], ["H", 0.8333, 0.5, 0.3335], ["H", 0.0, 0.8333, 0.3335], ["H", 0.0, 0.3333, 0.3335], ["Si", 0.0003, 0.502, 0.9996], ["Si", 0.1735, 0.8373, 0.0007], ["Si", 0.0019, 0.0001, 0.9975], ["Si", 0.1663, 0.334, 0.9981], ["Si", 0.3355, 0.6687, 0.0], ["Si", 0.3344, 0.1685, 0.9985], ["Si", 0.5015, 0.5001, 0.001], ["Si", 0.6683, 0.8357, 0.0006], ["Si", 0.4981, 0.0027, 0.0006], ["Si", 0.6698, 0.338, 0.0006], ["Si", 0.8362, 0.6691, 0.0023], ["Si", 0.8346, 0.1741, 0.9985], ["C", 0.1679, 0.6663, 0.0133], ["C", 0.3343, 0.0034, 0.0144], ["C", 0.1663, 0.1675, 0.0124], ["C", 0.3343, 0.501, 0.0124], ["C", 0.5011, 0.8354, 0.0134], ["C", 0.5017, 0.3349, 0.0134], ["C", 0.6676, 0.6684, 0.0143], ["C", 0.8346, 0.0047, 0.0118], ["C", 0.6668, 0.1687, 0.0129], ["C", 0.8357, 0.5024, 0.0143], ["C", 0.0037, 0.8353, 0.0132], ["C", 0.0006, 0.3358, 0.013], ["Si", 0.1667, 0.6662, 0.0535], ["Si", 0.3334, 0.0011, 0.0538], ["Si", 0.1666, 0.1667, 0.0527], ["Si", 0.3332, 0.5, 0.0532], ["Si", 0.5002, 0.8338, 0.0536], ["Si", 0.5002, 0.3334, 0.0536], ["Si", 0.6667, 0.6669, 0.0541], ["Si", 0.8342, 0.0018, 0.0528], ["Si", 0.6669, 0.1669, 0.0534], ["Si", 0.8341, 0.5004, 0.054], ["Si", 0.0015, 0.8345, 0.0535], ["Si", 0.0003, 0.3337, 0.0532], ["C", 0.1667, 0.5, 0.067], ["C", 0.3333, 0.8333, 0.067], ["C", 0.1667, 1.0, 0.067], ["C", 0.3333, 0.3333, 0.067], ["C", 0.5, 0.6667, 0.067], ["C", 0.5, 0.1667, 0.067], ["C", 0.6667, 0.5, 0.067], ["C", 0.8333, 0.8333, 0.067], ["C", 0.6667, 1.0, 0.067], ["C", 0.8333, 0.3333, 0.067], ["C", 0.0, 0.6667, 0.067], ["C", 0.0, 0.1667, 0.067], ["Si", 0.1667, 0.5, 0.1074], ["Si", 0.3333, 0.8333, 0.1074], ["Si", 0.1667, 1.0, 0.1074], ["Si", 0.3333, 0.3333, 0.1074], ["Si", 0.5, 0.6667, 0.1074], ["Si", 0.5, 0.1667, 0.1074], ["Si", 0.6667, 0.5, 0.1074], ["Si", 0.8333, 0.8333, 0.1074], ["Si", 0.6667, 1.0, 0.1074], ["Si", 0.8333, 0.3333, 0.1074], ["Si", 0.0, 0.6667, 0.1074], ["Si", 0.0, 0.1667, 0.1074], ["C", 0.1667, 0.6667, 0.1209], ["C", 0.3333, 0.0, 0.1209], ["C", 0.1667, 0.1667, 0.1209], ["C", 0.3333, 0.5, 0.1209], ["C", 0.5, 0.8333, 0.1209], ["C", 0.5, 0.3333, 0.1209], ["C", 0.6667, 0.6667, 0.1209], ["C", 0.8333, 0.0, 0.1209], ["C", 0.6667, 0.1667, 0.1209], ["C", 0.8333, 0.5, 0.1209], ["C", 0.0, 0.8333, 0.1209], ["C", 0.0, 0.3333, 0.1209], ["Si", 0.1667, 0.6667, 0.1612], ["Si", 0.3333, 0.0, 0.1612], ["Si", 0.1667, 0.1667, 0.1612], ["Si", 0.3333, 0.5, 0.1612], ["Si", 0.5, 0.8333, 0.1612], ["Si", 0.5, 0.3333, 0.1612], ["Si", 0.6667, 0.6667, 0.1612], ["Si", 0.8333, 0.0, 0.1612], ["Si", 0.6667, 0.1667, 0.1612], ["Si", 0.8333, 0.5, 0.1612], ["Si", 0.0, 0.8333, 0.1612], ["Si", 0.0, 0.3333, 0.1612], ["C", 1.0, 0.5, 0.1745], ["C", 0.1667, 0.8333, 0.1745], ["C", 0.0, 0.0, 0.1745], ["C", 0.1667, 0.3333, 0.1745], ["C", 0.3333, 0.6667, 0.1745], ["C", 0.3333, 0.1667, 0.1745], ["C", 0.5, 0.5, 0.1745], ["C", 0.6667, 0.8333, 0.1745], ["C", 0.5, 1.0, 0.1745], ["C", 0.6667, 0.3333, 0.1745], ["C", 0.8333, 0.6667, 0.1745], ["C", 0.8333, 0.1667, 0.1745], ["Si", 1.0, 0.5, 0.2149], ["Si", 0.1667, 0.8333, 0.2149], ["Si", 0.0, 0.0, 0.2149], ["Si", 0.1667, 0.3333, 0.2149], ["Si", 0.3333, 0.6667, 0.2149], ["Si", 0.3333, 0.1667, 0.2149], ["Si", 0.5, 0.5, 0.2149], ["Si", 0.6667, 0.8333, 0.2149], ["Si", 0.5, 1.0, 0.2149], ["Si", 0.6667, 0.3333, 0.2149], ["Si", 0.8333, 0.6667, 0.2149], ["Si", 0.8333, 0.1667, 0.2149], ["C", 0.1667, 0.6667, 0.2283], ["C", 0.3333, 0.0, 0.2283], ["C", 0.1667, 0.1667, 0.2283], ["C", 0.3333, 0.5, 0.2283], ["C", 0.5, 0.8333, 0.2283], ["C", 0.5, 0.3333, 0.2283], ["C", 0.6667, 0.6667, 0.2283], ["C", 0.8333, 0.0, 0.2283], ["C", 0.6667, 0.1667, 0.2283], ["C", 0.8333, 0.5, 0.2283], ["C", 0.0, 0.8333, 0.2283], ["C", 0.0, 0.3333, 0.2283], ["H", 0.1667, 0.6667, 0.2512], ["H", 0.3333, 0.0, 0.2512], ["H", 0.1667, 0.1667, 0.2512], ["H", 0.3333, 0.5, 0.2512], ["H", 0.5, 0.8333, 0.2512], ["H", 0.5, 0.3333, 0.2512], ["H", 0.6667, 0.6667, 0.2512], ["H", 0.8333, 0.0, 0.2512], ["H", 0.6667, 0.1667, 0.2512], ["H", 0.8333, 0.5, 0.2512], ["H", 0.0, 0.8333, 0.2512], ["H", 0.0, 0.3333, 0.2512], ["Ca", 0.625, 0.6529, 0.6494], ["Ge", 0.4356, 0.9937, 0.7511], ["Ge", 0.4875, 0.6392, 0.7109], ["O", 0.0604, 0.2705, 0.6705], ["Ca", 0.0135, 0.7155, 0.9349], ["O", 0.1176, 0.408, 0.782], ["Ge", 0.242, 0.0369, 0.8273], ["Ca", 0.7348, 0.9956, 0.786], ["Ca", 0.6426, 0.9865, 0.6554], ["Ge", 0.1275, 0.8246, 0.7798], ["O", 0.9934, 0.988, 0.9635], ["O", 0.9764, 0.3413, 0.7259], ["O", 0.1416, 0.3011, 0.6199], ["O", 0.0111, 0.8123, 0.7521], ["O", 0.554, 0.6426, 0.8483], ["O", 0.8277, 0.3527, 0.8569], ["Ge", 0.9779, 0.1485, 0.6402], ["O", 0.2847, 0.9913, 0.7691], ["O", 0.2746, 0.1902, 0.8083], ["O", 0.4848, 0.9946, 0.9658], ["O", 0.6666, 0.2176, 0.9211], ["O", 0.6628, 0.8372, 0.6206], ["O", 0.3407, 0.1628, 0.6204], ["O", 0.9945, 0.5052, 0.6813], ["Ge", 0.4168, 0.311, 0.7863], ["O", 0.6157, 0.8014, 0.6894], ["Ca", 0.7684, 0.6747, 0.7621], ["O", 0.1355, 0.6734, 0.7877], ["Ge", 0.1842, 0.2165, 0.8724], ["O", 0.2661, 0.1199, 0.6999], ["O", 0.8399, 0.8861, 0.8624], ["O", 0.3581, 0.2854, 0.752], ["O", 0.1605, 0.3395, 0.9639], ["Ge", 0.4933, 0.1711, 0.6396], ["Ca", 0.9958, 0.8457, 0.6477], ["O", 0.1933, 0.8349, 0.9662], ["Ca", 0.2208, 0.5005, 0.9286], ["O", 0.7489, 0.0615, 0.8321], ["Ge", 0.9843, 0.2843, 0.7604], ["O", 0.0258, 0.2076, 0.8579], ["O", 0.3375, 0.6629, 0.6208], ["Ca", 0.6216, 0.7776, 0.8902], ["O", 0.6779, 0.6483, 0.9161], ["Ca", 0.5041, 0.3562, 0.7118], ["O", 0.575, 0.2916, 0.793], ["O", 0.6656, 0.8168, 0.9655], ["O", 0.7706, 0.6105, 0.8147], ["Ca", 0.6103, 0.1639, 0.8379], ["O", 0.8379, 0.156, 0.6204], ["O", 0.5178, 0.0243, 0.8763], ["Ca", 0.9982, 0.1521, 0.9353], ["Ca", 0.1404, 0.0812, 0.7424], ["Ca", 0.9799, 0.6543, 0.713], ["O", 0.831, 0.4913, 0.9168], ["Ca", 0.0334, 0.4738, 0.8199], ["O", 0.3319, 0.363, 0.8554], ["Ge", 0.2972, 0.9789, 0.6914], ["O", 0.9862, 0.5015, 0.964], ["O", 0.9903, 0.4979, 0.6205], ["O", 0.5643, 0.1748, 0.7401], ["O", 0.7686, 0.4704, 0.7451], ["O", 0.519, 0.5088, 0.9651], ["Ca", 0.3206, 0.3356, 0.6526], ["O", 0.7724, 0.221, 0.6755], ["Ca", 0.5001, 0.3101, 0.9347], ["Ge", 0.6924, 0.3097, 0.7632], ["O", 0.8271, 0.6691, 0.9668], ["O", 0.7833, 0.048, 0.8961], ["Ge", 0.6185, 0.6283, 0.8147], ["O", 0.8736, 0.989, 0.6643], ["Ge", 0.8302, 0.351, 0.9428], ["O", 0.5138, 0.028, 0.619], ["O", 0.6002, 0.5975, 0.7308], ["O", 0.8285, 0.7152, 0.6832], ["Ge", 0.8506, 0.0533, 0.8597], ["O", 0.8384, 0.1992, 0.963], ["O", 0.3456, 0.1752, 0.9647], ["O", 0.1407, 0.8208, 0.6811], ["O", 0.3638, 0.6142, 0.8884], ["O", 0.0809, 0.8888, 0.8118], ["O", 0.9551, 0.1095, 0.7612], ["Ge", 0.9136, 0.4549, 0.8868], ["O", 0.3396, 0.6787, 0.9644], ["Ge", 0.6211, 0.0519, 0.9062], ["O", 0.3533, 0.9073, 0.7195], ["Ge", 0.9451, 0.3239, 0.6886], ["O", 0.9746, 0.3684, 0.9133], ["Ca", 0.7993, 0.4474, 0.6506], ["O", 0.2047, 0.2518, 0.9082], ["O", 0.3547, 0.6432, 0.73], ["Ge", 0.6741, 0.6689, 0.9516], ["O", 0.6499, 0.3068, 0.6176], ["O", 0.0108, 0.0212, 0.619], ["O", 0.2708, 0.5952, 0.8327], ["O", 0.536, 0.3133, 0.6645], ["O", 0.4369, 0.0277, 0.6665], ["Ca", 0.9274, 0.7499, 0.8482], ["Ca", 0.3379, 0.6378, 0.777], ["O", 0.5212, 0.8798, 0.9224], ["Ge", 0.3617, 0.5399, 0.8552], ["O", 0.2359, 0.7647, 0.9175], ["Ca", 0.3013, 0.7964, 0.8705], ["O", 0.4602, 0.4844, 0.7984], ["O", 0.1594, 0.8258, 0.6203], ["O", 0.1791, 0.0533, 0.8617], ["O", 0.6863, 0.3521, 0.9657], ["O", 0.3653, 0.9829, 0.8315], ["O", 0.4824, 0.4813, 0.6194], ["O", 0.5057, 0.9151, 0.7723], ["O", 0.6525, 0.7638, 0.7907], ["Ca", 0.1766, 0.6608, 0.6491], ["O", 0.0324, 0.6285, 0.8714], ["Ge", 0.3591, 0.8388, 0.946], ["Ge", 0.8139, 0.8682, 0.6983], ["O", 0.4362, 0.5084, 0.6835], ["O", 0.8192, 0.6543, 0.6216], ["O", 0.8141, 0.2605, 0.7784]]}, "definitions": "The barrier for holes is the channel's valence edge less the insulator's, and that for electrons is the insulator's conduction edge less the channel's. By our own rule, the glass's valence edge passes over one filled level for every 20 anions, which in oxides usually puts it 0.2 to 0.7 eV under the highest, and with nitrogen can put it further. Its conduction edge passes over up to as many empty levels that are spread over fewer than ten atoms.", "run_times": ["r²SCAN and HSE06 on the channel's crystal (8 atoms): 8 s on 16 vCPUs (Intel Xeon).", "melt, quench and vibrations of the glass with PET-MAD, 6 runs (115 atoms): 1,063 to 2,208 s each on 4 vCPUs (AMD EPYC, Intel Xeon).", "r²SCAN relaxation of the glass in the DFT code, 6 runs (115 atoms): 209 to 1,863 s each on 16 vCPUs (Intel Xeon).", "levels of the glass in the DFT code, once with HSE06 and twice with dielectric-dependent PBE0, 6 runs (115 atoms): 537 to 1,108 s each on 16 vCPUs (Intel Xeon).", "melt and quench of the insulator on the channel with PET-MAD, 10 runs (285 atoms): 539 to 1,440 s each on 16 vCPUs (AMD EPYC, Intel Xeon).", "r²SCAN relaxation of the stack in the DFT code, 10 runs (381 atoms): 251 to 680 s each on 16 vCPUs (Intel Xeon)."]}